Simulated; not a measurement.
{"pair": "C–Se", "atomic_numbers": [6, 34], "series": ["Short-range repulsion between C and another atom", "Short-range repulsion between Se and another atom"], "about": "The energy of two neutral atoms as they're pushed together, over that of the separate atoms in the same method. It sets how an ion scatters and slows in plasma etching, sputtering and implantation. Each value is that of the lowest electronic state found with the nuclei at rest. A real collision can be too fast to stay in that state, and can eject electrons, and in a solid the neighbours change the last few eV.", "method": "All-electron calculations in PySCF, spin-unrestricted, with scalar relativity (spin-free X2C), Gaussian nuclei, density fitting and no spin–orbit coupling. The basis is Dyall's uncontracted all-electron triple-zeta one, to which we added even-tempered diffuse functions, and d and f functions in its gaps. It has no counterpoise correction. Of the functionals, r²SCAN is the main one, and only ωB97M-V has a term for dispersion.", "search": "At each distance r²SCAN searched the spins and the numbers of filled σ, π, δ and φ orbitals, in the like double-zeta basis, with real orbitals and the symmetry C2v. It moved one electron at a time, tried the neighbouring distances' configurations and orbitals, and tried opposite spins on the two atoms. The other methods ranked up to twelve of its configurations within 2 eV of its lowest, in that basis. Its own lowest few and each of theirs were then run in the triple-zeta basis, where each method gives its lowest. They all start from r²SCAN's orbitals, so they can miss a state that it puts higher or lacks, as where Hartree–Fock would part the two spins further, or slide into another of the same symmetry. No solution's stability was tested, so one may be a saddle point, and too high. For each free atom, up to eight within 2 eV were run in every method. A d-block atom was also run from every high-spin filling of its s and d orbitals, and of their hybrids. Under about 100 eV, Hartree–Fock then made a like search of its own for the pair, and gives the lower of its two results. MP2 and CCSD(T) weren't run on that search's states.", "correlated_methods": "CCSD(T) is unrestricted MP2 in the triple-zeta basis, plus the difference between CCSD(T) and MP2 in the double-zeta one, without its highest empty orbitals. For the pair it's the lowest over the configurations that are lowest in r²SCAN, ωB97M-V or MP2. A run with an amplitude over 0.6 has broken down, and isn't counted, for the pair or for an atom. CCSD(T) also needs the same Hartree–Fock determinant in both bases. So under 100 eV it isn't given where a jump in the difference between their MP2 correlation energies suggests otherwise, as at about 0.2% of points. MP2 and CCSD(T) correlate the outer 30 of the 40 electrons, and are given only at distances where a gap still lies between those and the rest. In MP2 tests of four heavy pairs that freeze shallow shells, that raised the repulsion by up to 4% at 20 to 110 eV, and by up to 16% at a few eV.", "formulas": "ZBL, Kr–C and Molière aren't calculations of this pair. They're the general screened Coulomb formulas that simulators of sputtering and implantation use, with the last two on Firsov's screening length, as in SDTrimSP's manual (Mutzke et al., report IPP 2019-02).", "numerical_checks": "A sample of 89 pairs was searched again, about twice as widely. Atoms with open d shells are the hardest to search, and there is one such atom in 39 of those pairs, and two in 14. Of the sample's 1845 distances, the second search was over 0.05 eV lower at 5 (at worst by 0.08 eV, for Mg–La at 2.2 Å, or 4% of its energy of 2.11 eV), and the first at 4 (at worst by 0.12 eV, for Br–Zr at 2 Å, or 7.1% of its energy of -1.67 eV). At 24 test geometries of 12 pairs, a much finer grid, exact integrals on the same density, and dropping fewer nearly dependent functions each moved r²SCAN's repulsion by at most 0.004 eV, and at most 0.7%.", "lab_check": "This sort of pair hasn't been checked against measurements, which we have only for pairs of noble gases. Pairs of noble gases missed our check against 26 curves of 14 pairs, which were fitted to the scattering of fast beams between 1954 and 1974, and mostly come from one review (Leonas, Sov. Phys. Usp. 15, 266 (1973)). At the middles of those curves, from 0.4 to 78 eV, r²SCAN's closest approach is off by a mean 5.4% (the mark was 5%, the signed mean is +3.7% and the worst 13%), CCSD(T)'s by 5.4% and the ZBL formula's by 9.7%. In its changes between pairs, of a mean 0.61 Å, r²SCAN is off by 21% (the mark was a third), with the right sign in 219 of the 222 over 0.1 Å.", "free_atoms_in_r²SCAN": {"C": {"spin": 2, "highest_filled_level_eV": -6.57}, "Se": {"spin": 2, "highest_filled_level_eV": -5.98}}, "energies_eV": [{"distance_Å": 0.125, "r²SCAN": 9687.9, "LDA": 9680.1, "PBE0": 9686.8, "ωB97M-V": 9689.0, "Hartree–Fock": 9691.9, "MP2": 9688.7, "CCSD(T)": 9688.8, "ZBL": 9764.1, "Kr–C": 9837.4, "Molière": 9416.7}, {"distance_Å": 0.15, "r²SCAN": 6979.3, "LDA": 6972.3, "PBE0": 6978.4, "ωB97M-V": 6980.1, "Hartree–Fock": 6982.2, "MP2": 6979.3, "CCSD(T)": 6979.4, "ZBL": 7098.0, "Kr–C": 7157.6, "Molière": 6862.2}, {"distance_Å": 0.2, "r²SCAN": 3981.7, "LDA": 3975.4, "PBE0": 3981.0, "ωB97M-V": 3982.5, "Hartree–Fock": 3983.8, "MP2": 3981.1, "CCSD(T)": 3981.3, "ZBL": 4120.7, "Kr–C": 4185.6, "Molière": 4036.1}, {"distance_Å": 0.25, "r²SCAN": 2519.1, "LDA": 2512.7, "PBE0": 2518.6, "ωB97M-V": 2520.1, "Hartree–Fock": 2522.2, "MP2": 2518.9, "CCSD(T)": 2519.1, "ZBL": 2595.8, "Kr–C": 2667.9, "Molière": 2605.8}, {"distance_Å": 0.3, "r²SCAN": 1719.6, "LDA": 1713.0, "PBE0": 1719.6, "ωB97M-V": 1721.1, "Hartree–Fock": 1725.6, "MP2": 1721.0, "CCSD(T)": 1721.5, "ZBL": 1726.9, "Kr–C": 1798.2, "Molière": 1793.1}, {"distance_Å": 0.35, "r²SCAN": 1202.4, "LDA": 1196.5, "PBE0": 1202.5, "ωB97M-V": 1203.8, "Hartree–Fock": 1208.6, "MP2": 1203.7, "CCSD(T)": 1204.5, "ZBL": 1196.0, "Kr–C": 1260.4, "Molière": 1291.5}, {"distance_Å": 0.4, "r²SCAN": 843.3, "LDA": 838.5, "PBE0": 843.2, "ωB97M-V": 844.2, "Hartree–Fock": 847.5, "MP2": 843.6, "CCSD(T)": 844.3, "ZBL": 854.6, "Kr–C": 909.8, "Molière": 961.9}, {"distance_Å": 0.45, "r²SCAN": 602.6, "LDA": 598.6, "PBE0": 602.6, "ωB97M-V": 603.4, "Hartree–Fock": 606.1, "MP2": 602.6, "CCSD(T)": 603.3, "ZBL": 626.4, "Kr–C": 672.1, "Molière": 734.6}, {"distance_Å": 0.5, "r²SCAN": 440.3, "LDA": 436.8, "PBE0": 440.4, "ωB97M-V": 441.1, "Hartree–Fock": 443.6, "MP2": 440.2, "CCSD(T)": 440.9, "ZBL": 468.8, "Kr–C": 506.0, "Molière": 571.7}, {"distance_Å": 0.6, "r²SCAN": 250.2, "LDA": 247.2, "PBE0": 250.4, "ωB97M-V": 251.1, "Hartree–Fock": 253.7, "MP2": 250.5, "CCSD(T)": 251.1, "ZBL": 276.0, "Kr–C": 300.2, "Molière": 360.6}, {"distance_Å": 0.7, "r²SCAN": 152.0, "LDA": 149.3, "PBE0": 152.1, "ωB97M-V": 152.6, "Hartree–Fock": 155.5, "MP2": 152.1, "CCSD(T)": 152.8, "ZBL": 171.1, "Kr–C": 186.9, "Molière": 236.0}, {"distance_Å": 0.8, "r²SCAN": 94.29, "LDA": 91.41, "PBE0": 94.23, "ωB97M-V": 94.4, "Hartree–Fock": 98.19, "MP2": 93.74, "CCSD(T)": 94.59, "ZBL": 110.2, "Kr–C": 120.8, "Molière": 158.4}, {"distance_Å": 0.9, "r²SCAN": 56.56, "LDA": 53.92, "PBE0": 56.46, "ωB97M-V": 56.53, "Hartree–Fock": 60.29, "MP2": 55.91, "CCSD(T)": 56.77, "ZBL": 73.08, "Kr–C": 80.4, "Molière": 108.1}, {"distance_Å": 1.0, "r²SCAN": 31.7, "LDA": 29.36, "PBE0": 31.61, "ωB97M-V": 31.63, "Hartree–Fock": 35.19, "MP2": 31.08, "CCSD(T)": 31.87, "ZBL": 49.62, "Kr–C": 54.79, "Molière": 74.83}, {"distance_Å": 1.1, "r²SCAN": 15.75, "LDA": 13.67, "PBE0": 15.69, "ωB97M-V": 15.66, "Hartree–Fock": 19.02, "MP2": 15.19, "CCSD(T)": 15.9, "ZBL": 34.36, "Kr–C": 38.05, "Molière": 52.33}, {"distance_Å": 1.2, "r²SCAN": 5.832, "LDA": 3.975, "PBE0": 5.8, "ωB97M-V": 5.755, "Hartree–Fock": 8.967, "MP2": 5.331, "CCSD(T)": 5.972, "ZBL": 24.19, "Kr–C": 26.82, "Molière": 36.9}, {"distance_Å": 1.3, "r²SCAN": -0.11, "LDA": -1.812, "PBE0": -0.123, "ωB97M-V": -0.167, "Hartree–Fock": 2.95, "MP2": -0.561, "CCSD(T)": 0.016, "ZBL": 17.29, "Kr–C": 19.13, "Molière": 26.21}, {"distance_Å": 1.4, "r²SCAN": -3.496, "LDA": -5.092, "PBE0": -3.491, "ωB97M-V": -3.519, "Hartree–Fock": -0.448, "MP2": -3.904, "CCSD(T)": -3.384, "ZBL": 12.52, "Kr–C": 13.78, "Molière": 18.72}], "closest_approach": {"about": "The turning point of a head-on collision with that energy in the centre-of-mass frame, by interpolating each method's energies.", "values": [{"energy_eV": 1, "distance_Å": {"r²SCAN": 1.277, "LDA": 1.245, "PBE0": 1.276, "ωB97M-V": 1.275, "Hartree–Fock": 1.341, "MP2": 1.268, "CCSD(T)": 1.279, "ZBL": 2.333, "Kr–C": 2.27, "Molière": 2.324}, "formulas'_errors_in_%_of_r²SCAN's_distance": {"ZBL": 82.7, "Kr–C": 77.8, "Molière": 82.1}, "of_the_methods_but_Hartree–Fock": {"spread_in_%_of_r²SCAN's_distance": 2.7, "against_ZBL": "all stop the atoms closer together"}}, {"energy_eV": 3, "distance_Å": {"r²SCAN": 1.241, "LDA": 1.214, "PBE0": 1.241, "ωB97M-V": 1.24, "Hartree–Fock": 1.299, "MP2": 1.233, "CCSD(T)": 1.243, "ZBL": 1.893, "Kr–C": 1.894, "Molière": 1.969}, "formulas'_errors_in_%_of_r²SCAN's_distance": {"ZBL": 52.5, "Kr–C": 52.6, "Molière": 58.6}, "of_the_methods_but_Hartree–Fock": {"spread_in_%_of_r²SCAN's_distance": 2.4, "against_ZBL": "all stop the atoms closer together"}}, {"energy_eV": 10, "distance_Å": {"r²SCAN": 1.152, "LDA": 1.132, "PBE0": 1.151, "ωB97M-V": 1.151, "Hartree–Fock": 1.187, "MP2": 1.146, "CCSD(T)": 1.153, "ZBL": 1.472, "Kr–C": 1.5, "Molière": 1.591}, "formulas'_errors_in_%_of_r²SCAN's_distance": {"ZBL": 27.8, "Kr–C": 30.3, "Molière": 38.1}, "of_the_methods_but_Hartree–Fock": {"spread_in_%_of_r²SCAN's_distance": 1.8, "against_ZBL": "all stop the atoms closer together"}}, {"energy_eV": 30, "distance_Å": {"r²SCAN": 1.009, "LDA": 0.997, "PBE0": 1.008, "ωB97M-V": 1.008, "Hartree–Fock": 1.027, "MP2": 1.006, "CCSD(T)": 1.01, "ZBL": 1.138, "Kr–C": 1.168, "Molière": 1.26}, "formulas'_errors_in_%_of_r²SCAN's_distance": {"ZBL": 12.8, "Kr–C": 15.7, "Molière": 24.9}, "of_the_methods_but_Hartree–Fock": {"spread_in_%_of_r²SCAN's_distance": 1.3, "against_ZBL": "all stop the atoms closer together"}}, {"energy_eV": 100, "distance_Å": {"r²SCAN": 0.788, "LDA": 0.782, "PBE0": 0.788, "ωB97M-V": 0.788, "Hartree–Fock": 0.796, "MP2": 0.787, "CCSD(T)": 0.789, "ZBL": 0.823, "Kr–C": 0.846, "Molière": 0.921}, "formulas'_errors_in_%_of_r²SCAN's_distance": {"ZBL": 4.5, "Kr–C": 7.3, "Molière": 16.9}, "of_the_methods_but_Hartree–Fock": {"spread_in_%_of_r²SCAN's_distance": 0.8, "against_ZBL": "all stop the atoms closer together"}}, {"energy_eV": 300, "distance_Å": {"r²SCAN": 0.566, "LDA": 0.564, "PBE0": 0.566, "ωB97M-V": 0.567, "Hartree–Fock": 0.568, "MP2": 0.566, "CCSD(T)": 0.567, "ZBL": 0.584, "Kr–C": 0.6, "Molière": 0.643}, "formulas'_errors_in_%_of_r²SCAN's_distance": {"ZBL": 3.0, "Kr–C": 6.0, "Molière": 13.5}, "of_the_methods_but_Hartree–Fock": {"spread_in_%_of_r²SCAN's_distance": 0.4, "against_ZBL": "all stop the atoms closer together"}}, {"energy_eV": 1000, "distance_Å": {"r²SCAN": 0.3758, "LDA": 0.375, "PBE0": 0.3758, "ωB97M-V": 0.3759, "Hartree–Fock": 0.3765, "MP2": 0.3759, "CCSD(T)": 0.376, "ZBL": 0.3761, "Kr–C": 0.3851, "Molière": 0.3931}, "formulas'_errors_in_%_of_r²SCAN's_distance": {"ZBL": 0.1, "Kr–C": 2.5, "Molière": 4.6}, "of_the_methods_but_Hartree–Fock": {"spread_in_%_of_r²SCAN's_distance": 0.3, "against_ZBL": "all stop the atoms closer together"}}, {"energy_eV": 3000, "distance_Å": {"r²SCAN": 0.2298, "LDA": 0.2295, "PBE0": 0.2298, "ωB97M-V": 0.2298, "Hartree–Fock": 0.2299, "MP2": 0.2298, "CCSD(T)": 0.2298, "ZBL": 0.2336, "Kr–C": 0.2363, "Molière": 0.233}, "formulas'_errors_in_%_of_r²SCAN's_distance": {"ZBL": 1.7, "Kr–C": 2.8, "Molière": 1.4}, "of_the_methods_but_Hartree–Fock": {"spread_in_%_of_r²SCAN's_distance": 0.1, "against_ZBL": "all stop the atoms closer together"}}]}, "momentum_transfer_cross_section": {"about": "The classical scattering integral of 1 − cos θ over the impact area, at that energy in the centre-of-mass frame, by our own quadrature. A calculated curve counts only where it's positive, so the pair's attraction is left out. The nuclear stopping is the energy that the moving atom loses to one at rest, integrated over the impact area, and so is that area times half its loss in a head-on collision. It's for the elements' mean masses, and leaves out electronic stopping.", "values": [{"energy_eV": 100, "area_Å²": {"r²SCAN": 2.36, "LDA": 2.32, "PBE0": 2.36, "ωB97M-V": 2.36, "Hartree–Fock": 2.42, "MP2": 2.35, "CCSD(T)": 2.36, "ZBL": 2.63, "Kr–C": 2.77, "Molière": 3.29}, "formulas'_errors_in_%_of_r²SCAN's_area": {"ZBL": 11.3, "Kr–C": 17.6, "Molière": 39.3}, "nuclear_stopping": {"C on Se": {"energy_in_the_laboratory_eV": 115, "eV_Å²": {"r²SCAN": 62.3, "ZBL": 69.3}}, "Se on C": {"energy_in_the_laboratory_eV": 757, "eV_Å²": {"r²SCAN": 410.0, "ZBL": 456.0}}}}, {"energy_eV": 300, "area_Å²": {"r²SCAN": 1.31, "LDA": 1.3, "PBE0": 1.31, "ωB97M-V": 1.31, "Hartree–Fock": 1.32, "MP2": 1.31, "CCSD(T)": 1.31, "ZBL": 1.38, "Kr–C": 1.46, "Molière": 1.71}, "formulas'_errors_in_%_of_r²SCAN's_area": {"ZBL": 5.3, "Kr–C": 11.4, "Molière": 30.7}, "nuclear_stopping": {"C on Se": {"energy_in_the_laboratory_eV": 346, "eV_Å²": {"r²SCAN": 104.0, "ZBL": 109.0}}, "Se on C": {"energy_in_the_laboratory_eV": 2272, "eV_Å²": {"r²SCAN": 681.0, "ZBL": 717.0}}}}, {"energy_eV": 1000, "area_Å²": {"r²SCAN": 0.593, "LDA": 0.591, "PBE0": 0.593, "ωB97M-V": 0.594, "Hartree–Fock": 0.595, "MP2": 0.594, "CCSD(T)": 0.594, "ZBL": 0.606, "Kr–C": 0.639, "Molière": 0.699}, "formulas'_errors_in_%_of_r²SCAN's_area": {"ZBL": 2.1, "Kr–C": 7.7, "Molière": 17.8}, "nuclear_stopping": {"C on Se": {"energy_in_the_laboratory_eV": 1152, "eV_Å²": {"r²SCAN": 157.0, "ZBL": 160.0}}, "Se on C": {"energy_in_the_laboratory_eV": 7575, "eV_Å²": {"r²SCAN": 1030.0, "ZBL": 1050.0}}}}, {"energy_eV": 3000, "area_Å²": {"r²SCAN": 0.25, "LDA": 0.249, "PBE0": 0.25, "ωB97M-V": 0.25, "Hartree–Fock": 0.251, "MP2": 0.25, "CCSD(T)": 0.25, "ZBL": 0.252, "Kr–C": 0.262, "Molière": 0.264}, "formulas'_errors_in_%_of_r²SCAN's_area": {"ZBL": 0.9, "Kr–C": 4.7, "Molière": 5.6}, "nuclear_stopping": {"C on Se": {"energy_in_the_laboratory_eV": 3456, "eV_Å²": {"r²SCAN": 198.0, "ZBL": 200.0}}, "Se on C": {"energy_in_the_laboratory_eV": 22725, "eV_Å²": {"r²SCAN": 1300.0, "ZBL": 1310.0}}}}]}, "electronic_states": {"about": "In r²SCAN. The screening is the energy as a share of the bare nuclei's repulsion. The spin is the excess of electrons with one spin over those with the other, or 2S. Where S² is well over S(S + 1), the determinant mixes several spin states, and its spin needn't be the true ground state's. Other methods' spins are given where their lowest configuration's differs. A dipole is positive if the second atom's end is. The next configuration's energy is over the lowest's, and is given only where one that was run lies within 1 eV. It has to differ in its numbers of σ, π, δ or φ electrons, or of doubly filled orbitals.", "values": [{"distance_Å": 0.125, "screening": 0.412, "electrons": "19 σ, 17 π, 4 δ", "spin": 2, "S²": 2.0, "highest_filled_level_eV": -3.03, "dipole_D": 1.24, "next_configuration_eV": 0.53, "starts_tried": 16}, {"distance_Å": 0.15, "screening": 0.356, "electrons": "19 σ, 17 π, 4 δ", "spin": 2, "S²": 2.0, "highest_filled_level_eV": -2.97, "dipole_D": 1.01, "next_configuration_eV": 0.21, "starts_tried": 17}, {"distance_Å": 0.2, "screening": 0.271, "electrons": "18 σ, 18 π, 4 δ", "spin": 2, "S²": 2.0, "highest_filled_level_eV": -2.23, "dipole_D": -3.13, "next_configuration_eV": 0.26, "starts_tried": 17}, {"distance_Å": 0.25, "screening": 0.214, "electrons": "18 σ, 18 π, 4 δ", "spin": 2, "S²": 2.0, "highest_filled_level_eV": -2.61, "dipole_D": -2.08, "next_configuration_eV": 0.5, "starts_tried": 16}, {"distance_Å": 0.3, "screening": 0.176, "electrons": "18 σ, 18 π, 4 δ", "spin": 2, "S²": 2.01, "highest_filled_level_eV": -2.66, "dipole_D": -1.54, "next_configuration_eV": 0.52, "starts_tried": 16}, {"distance_Å": 0.35, "screening": 0.143, "electrons": "20 σ, 16 π, 4 δ", "spin": 2, "S²": 2.0, "highest_filled_level_eV": -2.69, "dipole_D": -0.19, "next_configuration_eV": 0.09, "starts_tried": 18}, {"distance_Å": 0.4, "screening": 0.115, "electrons": "20 σ, 16 π, 4 δ", "spin": 2, "S²": 2.0, "highest_filled_level_eV": -2.62, "dipole_D": 0.1, "next_configuration_eV": 0.02, "starts_tried": 17}, {"distance_Å": 0.45, "screening": 0.0923, "electrons": "19 σ, 17 π, 4 δ", "spin": 2, "S²": 2.0, "highest_filled_level_eV": -2.88, "dipole_D": 0.92, "next_configuration_eV": 0.3, "starts_tried": 16}, {"distance_Å": 0.5, "screening": 0.075, "electrons": "18 σ, 18 π, 4 δ", "spin": 2, "S²": 2.0, "highest_filled_level_eV": -2.02, "dipole_D": -4.84, "next_configuration_eV": 0.02, "starts_tried": 15}, {"distance_Å": 0.6, "screening": 0.0511, "electrons": "18 σ, 18 π, 4 δ", "spin": 2, "S²": 2.0, "highest_filled_level_eV": -2.26, "dipole_D": -3.92, "next_configuration_eV": 0.24, "starts_tried": 15}, {"distance_Å": 0.7, "screening": 0.0362, "electrons": "19 σ, 17 π, 4 δ", "spin": 2, "S²": 2.0, "highest_filled_level_eV": -2.58, "dipole_D": -1.24, "next_configuration_eV": 0.47, "starts_tried": 13}, {"distance_Å": 0.8, "screening": 0.0257, "electrons": "20 σ, 16 π, 4 δ", "spin": 0, "S²": 0.0, "highest_filled_level_eV": -3.08, "dipole_D": 1.63, "next_configuration_eV": 0.53, "starts_tried": 9}, {"distance_Å": 0.9, "screening": 0.0173, "electrons": "20 σ, 16 π, 4 δ", "spin": 0, "S²": 0.0, "highest_filled_level_eV": -3.96, "dipole_D": 2.88, "starts_tried": 8}, {"distance_Å": 1.0, "screening": 0.0108, "electrons": "20 σ, 16 π, 4 δ", "spin": 0, "S²": 0.0, "highest_filled_level_eV": -4.8, "dipole_D": 3.37, "starts_tried": 7}, {"distance_Å": 1.1, "screening": 0.0059, "electrons": "20 σ, 16 π, 4 δ", "spin": 0, "S²": 0.0, "highest_filled_level_eV": -5.41, "dipole_D": 3.5, "starts_tried": 5}, {"distance_Å": 1.2, "screening": 0.00238, "electrons": "20 σ, 16 π, 4 δ", "spin": 0, "S²": 0.0, "highest_filled_level_eV": -5.87, "dipole_D": 3.45, "starts_tried": 15}, {"distance_Å": 1.3, "screening": -4.88e-05, "electrons": "20 σ, 16 π, 4 δ", "spin": 0, "S²": 0.0, "highest_filled_level_eV": -6.27, "dipole_D": 3.29, "starts_tried": 15}, {"distance_Å": 1.4, "screening": -0.00167, "electrons": "20 σ, 16 π, 4 δ", "spin": 0, "S²": 0.0, "highest_filled_level_eV": -6.63, "dipole_D": 3.05, "starts_tried": 15}]}, "convergence_with_the_basis": [{"distance_Å": 0.25, "r²SCAN_eV": {"double_zeta": 2534.4, "triple_zeta": 2519.1, "quadruple_zeta": 2518.3}, "triple_over_quadruple_in_%": 0.0}, {"distance_Å": 0.6, "r²SCAN_eV": {"double_zeta": 252.2, "triple_zeta": 250.2, "quadruple_zeta": 249.9}, "triple_over_quadruple_in_%": 0.1}, {"distance_Å": 1.0, "r²SCAN_eV": {"double_zeta": 32.18, "triple_zeta": 31.7, "quadruple_zeta": 31.62}, "triple_over_quadruple_in_%": 0.3}, {"distance_Å": 1.2, "r²SCAN_eV": {"double_zeta": 6.117, "triple_zeta": 5.832, "quadruple_zeta": 5.801}, "triple_over_quadruple_in_%": 0.5}], "against_VASP": {"about": "How close VASP's PAW files can come. These are other runs than those above: r²SCAN without spin and with Fermi smearing of 0.3 eV, for the pair and its atoms, so that both codes treat spin and occupations alike. The values are free energies. VASP had its PBE-made files, a cubic box of 11 Å and the stated cutoff. Its error is against PySCF with all electrons, and includes those of its frozen cores, its overlapping spheres, its cutoff and its box, and that of PySCF's basis. The box's reached 3.5% in tests with Cs, at 3 eV. VASP's error is given as a percentage only where the all-electron repulsion is over 3 eV. A null is a run that didn't converge or finish, as VASP's may not where its spheres overlap far.", "values": [{"distance_Å": 0.7, "all_electrons_eV": 150.7, "VASP_eV": {"C and Se at 400 eV": 133.4, "C_h_GW and Se_sv_GW at 900 eV": 163.1}, "error_in_%": {"C and Se at 400 eV": -11.5, "C_h_GW and Se_sv_GW at 900 eV": 8.2}}, {"distance_Å": 0.8, "all_electrons_eV": 92.92, "VASP_eV": {"C and Se at 400 eV": 85.53, "C_h_GW and Se_sv_GW at 900 eV": 96.65}, "error_in_%": {"C and Se at 400 eV": -8.0, "C_h_GW and Se_sv_GW at 900 eV": 4.0}}, {"distance_Å": 0.9, "all_electrons_eV": 55.28, "VASP_eV": {"C and Se at 400 eV": 52.24, "C_h_GW and Se_sv_GW at 900 eV": 56.4}, "error_in_%": {"C and Se at 400 eV": -5.5, "C_h_GW and Se_sv_GW at 900 eV": 2.0}}, {"distance_Å": 1.0, "all_electrons_eV": 30.43, "VASP_eV": {"C and Se at 400 eV": 29.48, "C_h_GW and Se_sv_GW at 900 eV": 30.78}, "error_in_%": {"C and Se at 400 eV": -3.1, "C_h_GW and Se_sv_GW at 900 eV": 1.1}}, {"distance_Å": 1.1, "all_electrons_eV": 14.48, "VASP_eV": {"C and Se at 400 eV": 14.33, "C_h_GW and Se_sv_GW at 900 eV": 14.57}, "error_in_%": {"C and Se at 400 eV": -1.1, "C_h_GW and Se_sv_GW at 900 eV": 0.6}}, {"distance_Å": 1.2, "all_electrons_eV": 4.569, "VASP_eV": {"C and Se at 400 eV": 4.631, "C_h_GW and Se_sv_GW at 900 eV": 4.581}, "error_in_%": {"C and Se at 400 eV": 1.4, "C_h_GW and Se_sv_GW at 900 eV": 0.3}}, {"distance_Å": 1.3, "all_electrons_eV": -1.374, "VASP_eV": {"C and Se at 400 eV": -1.284, "C_h_GW and Se_sv_GW at 900 eV": -1.38}}, {"distance_Å": 1.4, "all_electrons_eV": -4.76, "VASP_eV": {"C and Se at 400 eV": -4.687, "C_h_GW and Se_sv_GW at 900 eV": -4.769}}, {"distance_Å": 1.5, "all_electrons_eV": -6.522, "VASP_eV": {"C and Se at 400 eV": -6.476, "C_h_GW and Se_sv_GW at 900 eV": -6.532}}, {"distance_Å": 1.6, "all_electrons_eV": -7.265, "VASP_eV": {"C and Se at 400 eV": -7.246, "C_h_GW and Se_sv_GW at 900 eV": -7.274}}, {"distance_Å": 1.8, "all_electrons_eV": -7.116, "VASP_eV": {"C and Se at 400 eV": -7.123, "C_h_GW and Se_sv_GW at 900 eV": -7.123}}]}, "run_times": ["a free atom's levels in PySCF, in r²SCAN and then Hartree–Fock, to choose its frozen core, 2 runs (1 atoms): 2 to 7 s each on 16 vCPUs (AMD EPYC).", "all-electron runs of a free atom in PySCF: a search of its configurations in r²SCAN, and then LDA, PBE0, ωB97M-V, Hartree–Fock, MP2 and CCSD(T), 2 runs (1 atoms): 6 to 38 s each on 16 vCPUs (AMD EPYC, Intel Xeon).", "all-electron runs of the pair at each distance in PySCF: a search of its configurations in r²SCAN, and then LDA, PBE0, ωB97M-V, Hartree–Fock, MP2 and CCSD(T) (2 atoms): 2,019 s on 16 vCPUs (Intel Xeon).", "a search of the pair's configurations, in all-electron Hartree–Fock in PySCF (2 atoms): 57 s on 16 vCPUs (AMD EPYC).", "all-electron r²SCAN single points without spin in PySCF, of the pair and its atoms (2 atoms): 38 s on 16 vCPUs (AMD EPYC)."]}